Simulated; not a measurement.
{"formula": "B4C", "space_group": "Cm", "property": "piezoelectric response", "method": {"name": "r²SCAN, from the Berry phases and stresses of strained cells, the Born charges and the vibrations at Γ, at 0 K", "program": "dft", "known_error": "In our tests of r²SCAN on three crystals like wurtzite, d₃₃ was 2 to 20% from the measured one, and a soft crystal's coefficients, or those whose electrons' and atoms' parts largely cancel, can be much further off."}, "notes": ["The coefficients are the independent ones of one domain, in Voigt's notation, with x along a and y in the plane of a and b. e is for a held strain, and d for a free crystal.", "The remaining notes are on the crystal's structure and ground state.", "The gap in r²SCAN is typically 20 to 30% too narrow, by our tests."], "values": {"largest_longitudinal_e_C_per_m2": 0.31, "largest_longitudinal_d_pC_per_N": 0.9, "largest_shear_d_pC_per_N": 1.8, "size_of_hydrostatic_d_pC_per_N": 0.2, "largest_longitudinal_g_mV_m_per_N": 12.3, "largest_thickness_coupling_k2_percent": 0.3, "largest_shear_thickness_coupling_k2_percent": 0.7, "largest_clamped_film_e31f_C_per_m2": 0.27, "largest_harvesting_figure_GPa": 1.0, "e_C_per_m2": {"e11": 0.06, "e12": -0.06, "e13": -0.01, "e15": 0.06, "e24": 0.23, "e26": -0.2, "e31": -0.02, "e32": 0.13, "e33": 0.05, "e35": -0.1}, "d_pC_per_N": {"d11": 0.2, "d12": -0.2, "d13": 0.0, "d15": 0.4, "d24": 1.3, "d26": -1.2, "d31": -0.1, "d32": 0.3, "d33": 0.1, "d35": -0.6}, "elastic_constants_GPa": {"C11": 522, "C12": 97.3, "C13": 92.5, "C22": 569, "C23": 88.6, "C33": 577, "C44": 216, "C55": 205, "C66": 197, "C15": -34.7, "C25": 50.1, "C35": 36.7, "C46": 36.2}}, "structure": {"cell": {"a": 8.753, "b": 5.594, "c": 5.045, "beta": 118.8}, "sites": [["B", "2a", 0, 0, 0], ["B", "2a", 0.1852, 0, 0.6568], ["B", "2a", 0.3834, 0, 0.6312], ["B", "2a", 0.6939, 0, 0.8083], ["B", "4b", 0.0249, 0.1625, 0.324], ["B", "4b", 0.1327, 0.2568, 0.1185], ["B", "4b", 0.2509, 0.2543, 0.5141], ["B", "4b", 0.3566, 0.161, 0.304], ["C", "2a", 0.1965, 0, 0.9944], ["C", "2a", 0.5729, 0, 0.9232], ["C", "2a", 0.8177, 0, 0.701]], "relaxed_in": "r²SCAN", "starting_structure": "a calculated one from the Alexandria database"}, "ground_state": {"method": "r²SCAN", "program": "dft", "energy_above_hull_meV_per_atom": 0, "magnetic_order": "none"}, "notes_on_the_results": {"notes": ["The longitudinal e is largest in size along (x, y, z) = (−0.36, 0.78, 0.52), at +0.31 C/m². Of that, +0.11 comes from the electrons with the atoms held, and +0.20 from the atoms' shifts, to which the vibration at 424 cm⁻¹ (98% B, by kinetic energy) gives +0.17.", "A plate's most nearly longitudinal thickness vibration has a coupling k² of up to 0.3%, with the plate's normal along (x, y, z) = (−0.43, 0.73, 0.53). Along it, the static permittivity with the cell held is 8.0, and the stiffness against stretching is 468 GPa. A shear thickness vibration's k² is up to 0.7%, with the normal along b.", "In a film that its substrate holds in the plane, the transverse coefficient e₃₁,f, which is the charge on its faces for a stretch in the plane, is up to 0.27 C/m² in size, with the film's normal along (x, y, z) = (−0.49, 0.86, 0.13). The harvesting figure e₃₁,f²/ε is up to 1.0 GPa, with the normal along (x, y, z) = (−0.50, 0.86, 0.12), where the film's relative permittivity is 8.0.", "In size, the largest longitudinal d is 0.9 pC/N, along (x, y, z) = (−0.38, 0.78, 0.50). The largest voltage coefficient g of a plate with electrodes on its faces, which is d over the free crystal's permittivity, both along its normal, is 12.3 mV m/N, along (x, y, z) = (−0.40, 0.77, 0.49). The largest shear coefficient of any cut is 1.8 pC/N in size, with the field along b, and the shear in a plane that contains the field. The hydrostatic coefficient, which is the polarisation that an equal pressure on all sides gives, is 0.2 pC/N in size."]}, "run_times": {"this_property": ["r²SCAN DFPT Γ-point phonons, permittivity and Born charges with their ground state (15 atoms, 80 k-points, 96-point k-mesh for the field's response in a reduced basis): 5.4 min on 16 vCPUs (AMD EPYC).", "r²SCAN single point with Berry-phase polarisation, 9 runs (15 atoms, 5×5×5 k-mesh): 8 to 22 s each on 4 vCPUs (AMD EPYC), summing to 2.4 min.", "Together these used 96 vCPU-minutes."]}}